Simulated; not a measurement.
{"formula": "KAsO3", "space_group": "P-1", "property": "dielectric response", "method": {"name": "r²SCAN perturbation theory, at 0 K", "program": "dft", "known_error": "In our tests against measurements, in r²SCAN, electronic permittivities of main-group and closed-shell compounds were typically 4% too high (65 crystals), and static ones under 20 were 4% off (85, mostly measured at room temperature)."}, "notes": ["The indices and the reflectance, at normal incidence, hold well below the gap and above the vibrations, and the polarisability is by Clausius and Mossotti's relation. A single permittivity is a mean over directions, and the single index and the reflectance follow from the mean electronic permittivity. The principal indices are listed lowest first, and the birefringence is their spread.", "Tensors have x along a and y in the plane of a and b, and a Born tensor is that of the atom at its site's listed position, with a row for each direction of the field. An element's sites are numbered in the structure's order.", "The listed frequencies are harmonic, at Γ and transverse, with each degenerate set given once. Stability away from Γ wasn't calculated.", "The remaining notes are on the crystal's structure and ground state.", "The gap in r²SCAN is typically 20 to 30% too narrow, by our tests."], "structure": {"cell": {"a": 7.573, "b": 7.58, "c": 10.319, "alpha": 85.38, "beta": 68.82, "gamma": 73.02}, "sites": [["K", "2i", 0.0897, 0.3977, 0.1609], ["K", "2i", 0.2451, 0.2617, 0.4985], ["K", "2i", 0.2703, 0.949, 0.837], ["As", "2i", 0.1687, 0.8604, 0.2059], ["As", "2i", 0.2698, 0.7631, 0.4765], ["As", "2i", 0.4751, 0.4794, 0.7983], ["O", "2i", 0.0013, 0.7493, 0.2433], ["O", "2i", 0.1143, 0.6407, 0.5442], ["O", "2i", 0.1445, 0.0416, 0.1091], ["O", "2i", 0.1922, 0.9268, 0.3588], ["O", "2i", 0.2409, 0.5401, 0.8941], ["O", "2i", 0.3327, 0.8797, 0.5708], ["O", "2i", 0.4099, 0.7139, 0.122], ["O", "2i", 0.403, 0.3653, 0.2376], ["O", "2i", 0.4987, 0.6267, 0.3581]], "relaxed_in": "r²SCAN", "starting_structure": "a measured one from the Crystallography Open Database"}, "values": {"static_permittivity": 5.94, "electronic_permittivity": 2.41, "ionic_permittivity": 3.53, "refractive_index": 1.55, "principal_refractive_indices": [1.525, 1.56, 1.57], "birefringence": 0.045, "reflectance_below_the_gap": 0.047, "electronic_polarisability_Å3_per_formula_unit": 6.71, "static_permittivity_tensor": [[5.71, 0.12, -0.23], [0.12, 6.34, -0.14], [-0.23, -0.14, 5.77]], "electronic_permittivity_tensor": [[2.39, -0.06, 0.02], [-0.06, 2.41, 0.02], [0.02, 0.02, 2.43]], "born_charges_e": [{"site": "K1", "mean": 1.25, "tensor": [[1.32, 0.12, -0.03], [0.1, 1.23, 0.04], [-0.09, -0.09, 1.2]]}, {"site": "K2", "mean": 1.18, "tensor": [[1.3, 0.1, -0.2], [0.1, 1.24, -0.15], [-0.06, -0.04, 1.0]]}, {"site": "K3", "mean": 1.23, "tensor": [[1.13, -0.12, 0.16], [-0.16, 1.19, 0.02], [0.12, 0.08, 1.36]]}, {"site": "As1", "mean": 2.99, "tensor": [[3.04, -0.27, 0.13], [-0.73, 2.91, 0], [0.38, 0.02, 3.04]]}, {"site": "As2", "mean": 2.95, "tensor": [[2.73, -0.24, 0.3], [-0.23, 2.84, 0.25], [-0.11, -0.04, 3.3]]}, {"site": "As3", "mean": 2.98, "tensor": [[2.64, -0.61, -0.03], [-0.07, 3.21, 0.21], [0.08, 0.43, 3.09]]}, {"site": "O1", "mean": -1.3, "tensor": [[-1.56, -0.25, 0.16], [-0.01, -1.24, 0.06], [0.04, 0.03, -1.1]]}, {"site": "O2", "mean": -1.25, "tensor": [[-1.32, -0.19, 0.13], [-0.19, -1.22, 0.09], [0.32, 0.24, -1.21]]}, {"site": "O3", "mean": -1.38, "tensor": [[-1.07, 0.15, -0.16], [0.15, -1.62, 0.35], [-0.09, 0.34, -1.43]]}, {"site": "O4", "mean": -1.55, "tensor": [[-1.31, 0.23, -0.75], [0.24, -1.27, 0.26], [-0.71, 0.24, -2.07]]}, {"site": "O5", "mean": -1.35, "tensor": [[-1.54, 0.2, 0.32], [0.26, -1.13, -0.17], [0.36, -0.11, -1.37]]}, {"site": "O6", "mean": -1.35, "tensor": [[-1.38, -0.18, -0.28], [-0.17, -1.27, -0.21], [-0.39, -0.31, -1.4]]}, {"site": "O7", "mean": -1.55, "tensor": [[-1.53, 0.93, 0.04], [0.9, -1.98, -0.04], [0.05, -0.01, -1.15]]}, {"site": "O8", "mean": -1.3, "tensor": [[-1.3, -0.08, 0.12], [-0.35, -1.48, 0.11], [0.05, 0, -1.11]]}, {"site": "O9", "mean": -1.56, "tensor": [[-1.14, 0.21, 0.09], [0.18, -1.4, -0.81], [0.07, -0.78, -2.13]]}], "infrared_active_frequencies_cm-1": [43, 50, 63, 76, 94, 105, 107, 115, 123, 130, 140, 148, 156, 167, 179, 202, 204, 225, 250, 250, 258, 261, 273, 300, 336, 341, 354, 365, 374, 410, 534, 546, 550, 675, 765, 771, 898, 898, 918, 946, 952, 957], "permittivity_that_each_adds": [0.2, 0.48, 0.05, 0.22, 0.19, 0.1, 0.07, 0.22, 0.33, 0.11, 0.06, 0.11, 0.08, 0.0, 0.21, 0.01, 0.02, 0.01, 0.06, 0.04, 0.02, 0.01, 0.1, 0.01, 0.2, 0.18, 0.02, 0.02, 0.01, 0.02, 0.04, 0.02, 0.04, 0.0, 0.09, 0.1, 0.01, 0.01, 0.01, 0.01, 0.01, 0.05], "other_optical_frequencies_cm-1": [36, 44, 46, 53, 60, 70, 85, 93, 99, 115, 120, 130, 137, 145, 150, 157, 170, 173, 200, 203, 232, 237, 253, 255, 262, 272, 293, 329, 343, 367, 372, 378, 412, 541, 557, 560, 676, 768, 771, 894, 898, 920, 947, 956, 961], "highest_polar_longitudinal_frequency_cm-1": 992}, "ground_state": {"method": "r²SCAN", "program": "dft", "energy_above_hull_meV_per_atom": 0, "magnetic_order": "none"}, "notes_on_the_results": {"notes": ["Of the 3.53 that the ions add to the mean permittivity, 0.48 comes from the vibration at 50 cm⁻¹ (kinetic energy 56% K, 26% O and 18% As) and 0.33 from that at 123 cm⁻¹ (72% K, 15% As and 13% O). The lowest vibration that adds 0.1 or more is at 43 cm⁻¹ (51% K, 27% O and 22% As), and adds 0.20. The polar vibrations' mean frequency, weighted by what each adds and taken over inverse squares, is 88 cm⁻¹.", "The lowest optical vibration's kinetic energy is 51% As, 32% O and 17% K, and the highest one's 75% O and 25% As.", "The structure's symmetry forbids piezoelectricity."]}, "run_times": {"this_property": ["r²SCAN DFPT Γ-point phonons, permittivity and Born charges with their ground state (30 atoms, 18 k-points, further k-points of its own for the field's response): 1.7 min on 16 vCPUs (Intel Xeon)."]}}